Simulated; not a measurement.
{"formula": "CaZnP2O7", "space_group": "P2_1/c", "property": "band gap", "method": {"name": "HSE06, without phonons or spin–orbit coupling, but for the values that name the coupling", "program": "dft"}, "values": {"band_gap_eV": 6.67, "gap_type": "direct", "valence_top_at": "Γ", "conduction_bottom_at": "Γ", "least_direct_gap_eV": 6.67, "band_gap_with_spin_orbit_eV": 6.67}, "structure": {"cell": {"a": 5.189, "b": 8.06, "c": 13.542, "beta": 111.46}, "sites": [["Ca", "4e", 0.0163, 0.1824, 0.2261], ["Zn", "4e", 0.2752, 0.6445, 0.6022], ["P", "4e", 0.3329, 0.208, 0.0222], ["P", "4e", 0.4264, 0.0238, 0.6698], ["O", "4e", 0.1138, 0.1942, 0.9112], ["O", "4e", 0.1979, 0.0417, 0.7136], ["O", "4e", 0.2518, 0.106, 0.102], ["O", "4e", 0.3105, 0.6174, 0.7657], ["O", "4e", 0.3155, 0.1009, 0.5524], ["O", "4e", 0.3707, 0.6705, 0.468], ["O", "4e", 0.4971, 0.1544, 0.3425]], "relaxed_in": "r²SCAN", "starting_structure": "a guess, made by putting other elements into another crystal's structure, and relaxing or resizing it with learned potentials"}, "ground_state": {"method": "r²SCAN", "program": "dft", "energy_above_hull_meV_per_atom": 0, "band_gap_eV": 5.39, "magnetic_order": "none"}, "notes_on_the_results": {"notes": ["Spin–orbit coupling doesn't change the gap in r²SCAN on this structure, and so is taken not to change HSE06's."], "on_the_method": {"known_error": "In our tests on 19 crystals other than halides to which it gave over 6 eV, HSE06 missed the measured gap, mostly an edge of absorption, by 0.65 eV on average, and was usually too narrow."}}, "run_times": {"this_property": ["HSE06 single point with band energies (44 atoms, 18 k-points, bands at 6 k-points): 34 s on 16 vCPUs (AMD EPYC).", "r²SCAN+SOC single point with band energies (44 atoms, 24 k-points, with a search for the band edges over many further k-points): 39 s on 16 vCPUs (AMD EPYC).", "Together these used 19 vCPU-minutes.", "Of these, the runs added for a study of the band edges with spin–orbit coupling (methods run: r²SCAN+SOC) used 10 vCPU-minutes.", "A calculation may also rest on runs that weren't added for it."]}}